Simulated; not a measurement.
{"title": "A matched pair for the selective deposition of ZrO₂: ZrCl₄, with SiMe₃(NMe₂) as the inhibitor, on TiN(100) and on HfO₂", "precursor": "ZrCl₄ [zirconium tetrachloride]", "inhibitor": "SiMe₃(NMe₂) [(dimethylamino)trimethylsilane]", "co-reactant": "H₂O [water]", "series": ["Selective deposition: each precursor, after SiMe₃(NMe₂) [(dimethylamino)trimethylsilane], on two surfaces. The first is bare TiN(100), and the second is amorphous HfO₂ with 6.7 OH per nm²"], "method": "Plane-wave PAW DFT, on periodic slabs. Learned potentials quenched any glass and proposed the poses and paths, and r²SCAN+rVV10 refined the lowest, so it gives the structures, bond lengths and charges. The other functionals' energies are single points on those structures, with hybrids only where the slab has a gap. A lower pose or path may exist, and only a few sorts of first reaction were searched. On a layer those were up to three sorts at what is left of the surface, and one attack on the inhibitor.", "known_errors": "Such calculations failed our test of whether they predict a measured selectivity. A kinetic rule, which we fixed beforehand, turned their energies into a call of growth on one surface, on the other, or with no selectivity. It was right for 22 of 50 published cases (44%), where always saying “no selectivity” is right for 25. Of the 25 selective cases it got 6 and had 3 backwards, and it called 9 of the other 25 selective. Where all the functionals agreed it was right for 19 of 38. On 24 further cases it got 11, as does that same guess. This tests the slabs, the energies and that rule together, and says nothing of any one energy's accuracy. The simpler comparisons of rates that are given here weren't tested themselves, and neither they nor the methods' agreement should be read as a forecast of whether or where a film grows. Each surface is one small, ideal patch, which is taken to stay as it is. A rate is that of the most reactive site that was found, however scarce, so a face with few such sites can seem as reactive as one with many. Steps, grain boundaries, dirt, later reactions, the precursor's decomposition in the gas and the growth of nuclei are left out, so a ratio of first steps' rates isn't a film's selectivity. This method's transition states missed our check against measurements: r²SCAN+rVV10 put 18 of 19, mostly of small molecules on silicon and metals, lower against the gas than experiments do, and was off by 0.38 eV on average (76% of their mean size, or 3.7 decades in a rate at 250 °C), and rev-vdW-DF2 by 0.30 eV (59%). A second check judged r²SCAN+rVV10's mean errors by pass marks that we fixed beforehand. Its measurements are mostly of small molecules, and its desorptions mostly of weakly bound ones, near 200 K. The 55 free-energy barriers to desorption from metals were 22% off, mostly too high, which passes, but is no better than guessing one value for all (rev-vdW-DF2 was 30% off, mostly too low, and misses). Without Au and Ag r²SCAN+rVV10's error is 32%, which would miss. The 31 on bare oxides and graphite were 18% off, which passes (rev-vdW-DF2 was 29% off, and misses). The 20 prefactors of desorption were 1.5 decades off, mostly too high, which only just passes, but is no better than guessing one value for all. The 16 free-energy barriers to a first reaction on metals were 26% off, mostly too low, which misses (rev-vdW-DF2 was 26% off, mostly too low, and misses). The 14 free-energy barriers to a layer's decomposition on metals were 51% off, mostly too high, which misses, and is no better than guessing one value for all (rev-vdW-DF2 was 50% off, and misses). The worst was four times too high, in a perfect layer that left its fragments no free site, and 3 more layers gave no value. The 10 chances that a precursor reacts at a collision were 4.2 decades off, too high in 8, which misses, and is no better than guessing one value for all (rev-vdW-DF2 was 4.0 decades off, too high in 8, and misses). About half of those references are our estimates from the dose that saturates a face, whereas the calculation is for its best site. The 12 chances that H₂ or CH₄ reacts at a collision with a metal were 1.6 decades off, too high in 12, which passes (rev-vdW-DF2 was 1.0 decades off, too high in 10, and passes). The 43 full layers' densities were 27% off, which misses. On metals the outcome was right for 42 of 43 molecules that react on heating, and 18 of 27 that leave whole, which misses. Another 5 of its slowest cases hadn't ended. No rate was checked for a precursor of Mo, Ru or Hf, on a native oxide, or for any precursor on a layer. ", "definitions": "Energies are electronic ones, in eV, with no zero-point term. A binding energy, a top and a reaction energy count from the surface and the molecule apart, and are negative where they lie lower. A reaction's top is its highest saddle, or what stands in for one, and its products may lie higher still. Its barrier is that top above the whole molecule's bound state, as it's given. No barrier was searched between that state and the gas or a path's start, so the desorption barrier is taken as the binding's size. A reaction's values are those of the site where its path was followed, and its product may lie lower at another. A table of the fastest reaction's rates takes each method's own fastest at each temperature. But on a layer each reaction's way in from the gas was followed too, and gives the top where it's the harder step. A layer's loss counts from the intact layer, with any co-reactant apart. It's that of one of the better-held molecules, so a weaker one may go sooner, and the last ones later. A method that has no value for it is given r²SCAN+rVV10's in the fates. Those and the uptakes are a freshly dosed layer's, before any co-reactant. A star marks what is bound to the surface, and ·H a molecule or ligand that has taken up a hydrogen.", "rates": {"about": "Rates are by transition-state theory, from each named method's energies on r²SCAN+rVV10's structures, with a value for each temperature. The spread is the range of the methods' logarithms. rev-vdW-DF2 and optB88-vdW are close kin, so their agreement shows little. Gases are ideal, with their translation, rigid rotation, symmetry number and spin. Calculated vibrations are r²SCAN+rVV10's harmonic ones, of the whole molecule and of the surface's light atoms that it engages. A small imaginary one counts as real, and any under 50 cm⁻¹ is raised to that. Vibrations from the clean face are r²SCAN+rVV10's harmonic ones for the same sort of state without the inhibitor, so they leave out any entropy that crowding takes. Estimated vibrations come from a rule of ours, which turns a gas's rigid motions into soft vibrations and is fitted to calculated ones, so their prefactors are only typical ones. On 919 calculated states, most of them outside that fit, it misses the free energy's thermal part by 12% on average (about 13-fold in a rate at 280 °C), and by far more with bulky ligands, so it's shifted to match a like calculated state where there is one. Every site is taken to cover 0.2 nm², to match the calculated one, to ignore its neighbours and to trap each molecule that strikes it while it's empty. Desorption follows from that by detailed balance. “At once” marks a constant over kT/h, about 10¹³ s⁻¹, where this theory fails and no spread is given. A reaction's rate is how fast an unreacted site is converted for good, if that were its only reaction. A product can fall back until its by-product leaves, or until a further step uses it up, which is assumed to take a second. Only the time that a site spends unreacted is counted, so a rate can exceed that step's. A layer's group that leaves as a molecule counts as lost only once it's in the gas. An H atom that splits off an arriving molecule on a metal is assumed not to return. The rate includes the wait for a molecule, so it can't exceed the collisions, and methods that all reach that limit may still differ on the barrier. Tunnelling, other conformers and a weakly bound molecule's free gliding are left out, so the spread isn't the whole error. These are single steps on an ideal face, and not rates of growth.", "celsius": [150, 250, 350], "pressures_Pa": {"precursor": 10, "inhibitor": 100, "co-reactant": 100}}, "surfaces": {"TiN(100)": {"is": "bare TiN(100)", "work_function_eV": {"r²SCAN+rVV10": 2.79}}, "HfO₂": {"is": "amorphous HfO₂ with 6.7 OH per nm²", "note": "This is one patch of 1.2 nm² of one glass, whose sites differ from each other and from other patches'.", "slab's_band_edges_from_the_vacuum_eV": {"r²SCAN+rVV10": {"highest_filled": -5.69, "lowest_empty": -1.4}, "HSE06-D3(BJ)": {"highest_filled": -6.39, "lowest_empty": -1.07}}}}, "precursor_on_the_clean_surfaces": {"TiN(100)": {"cell": "1.16 nm², 104 atoms before the gas, 3×3 k-points and 510 eV", "whole_molecule": {"held_by": "1 bond between its Zr and the face's N and 4 bonds between its Cl and the face's Ti", "shortest_distances_Å": {"its Zr to the face's N": 2.06, "its Cl to the face's Ti": 2.57}, "its_most_stretched_bond": "Zr–Cl, by 7%", "bader_charge_of_the_bound_molecule_e": -0.74, "binding_energy_eV": {"r²SCAN+rVV10": -3.87, "rev-vdW-DF2": -3.38, "optB88-vdW": -3.54, "spread": "0.49 eV (13%)"}, "vibrations": "calculated", "desorption": {"log10_prefactor_per_second_at_250_C": 18.5, "log10_rate_constant_per_second": {"r²SCAN+rVV10": [-26.2, -17.6, -11.9], "rev-vdW-DF2": [-20.5, -13.0, -8.0], "optB88-vdW": [-22.3, -14.5, -9.2], "spread": [5.7, 4.6, 3.9]}}}, "fastest_reaction_by_r²SCAN+rVV10_at_250_C": {"equation": "ZrCl₄ → ZrCl₃* + Cl*", "doubts": ["Some of these results are doubtful; see the notes after them."], "sort": "scission of its Zr–Cl bond", "lengths_at_its_top_Å": {"Zr–Cl, parting": 3.96}, "bader_charge_of_the_gas's_atoms_at_its_end_e": -0.81, "barrier_eV": {"r²SCAN+rVV10": 1.49, "rev-vdW-DF2": 1.42, "optB88-vdW": 1.39, "spread": "0.10 eV (7%)"}, "top_eV": {"r²SCAN+rVV10": -2.37, "rev-vdW-DF2": -1.97, "optB88-vdW": -2.15, "spread": "0.40 eV (17%)"}, "reaction_energy_eV": {"r²SCAN+rVV10": -2.44, "rev-vdW-DF2": -2.03, "optB88-vdW": -2.21, "spread": "0.41 eV (17%)"}, "vibrations": "calculated", "log10_prefactor_per_second_at_250_C": 13.4, "notes_on_the_results": {"doubts": ["By r²SCAN+rVV10 at 250 °C its product mostly falls back, so its rate rests on the assumed further step, and would be higher if that is quicker."]}}, "log10_rate_of_the_fastest_reaction_per_site_per_second": {"r²SCAN+rVV10": [-15.7, -12.5, -10.3], "rev-vdW-DF2": [-14.8, -11.8, -9.7], "optB88-vdW": [-14.6, -11.5, -9.5], "spread": [1.1, 1.0, 0.8]}}, "HfO₂": {"cell": "1.19 nm², 105 atoms before the gas, 1×1 k-points and 540 eV", "doubts": ["Some of these results are doubtful; see the notes after them."], "whole_molecule": {"held_by": "2 bonds between its Zr and the face's O, 2 bonds between its Cl and the face's Hf and 3 hydrogen bonds between its Cl and the face's H", "shortest_distances_Å": {"its Zr to the face's O": 1.94, "its Cl to the face's Hf": 2.62, "its Cl to the face's H": 2.07}, "its_most_stretched_bond": "Zr–Cl, by 14%", "bader_charge_of_the_bound_molecule_e": -0.19, "binding_energy_eV": {"r²SCAN+rVV10": -2.75, "rev-vdW-DF2": -2.25, "optB88-vdW": -2.45, "HSE06-D3(BJ)": -2.93, "ωB97M-V": -2.85, "spread": "0.68 eV (25%)"}, "vibrations": "calculated", "desorption": {"log10_prefactor_per_second_at_250_C": 18.9, "log10_rate_constant_per_second": {"r²SCAN+rVV10": [-12.4, -6.4, -2.3], "rev-vdW-DF2": [-6.5, -1.6, 1.7], "optB88-vdW": [-8.8, -3.5, 0.1], "HSE06-D3(BJ)": [-14.5, -8.1, -3.8], "ωB97M-V": [-13.6, -7.4, -3.2], "spread": [8.0, 6.5, 5.5]}}}, "fastest_reaction_by_r²SCAN+rVV10_at_250_C": {"equation": "O–H* + ZrCl₄ → O–ZrCl₃* + HCl", "sort": "exchange of its Cl with the face's O–H", "lengths_at_its_top_Å": {"O–H, parting": 1.11, "H–Cl, forming": 1.65, "Zr–O, forming": 2.11}, "barrier_eV": {"r²SCAN+rVV10": 1.08, "rev-vdW-DF2": 0.93, "optB88-vdW": 0.97, "HSE06-D3(BJ)": 1.06, "ωB97M-V": 1.19, "spread": "0.26 eV (24%)"}, "top_eV": {"r²SCAN+rVV10": -1.67, "rev-vdW-DF2": -1.32, "optB88-vdW": -1.48, "HSE06-D3(BJ)": -1.86, "ωB97M-V": -1.66, "spread": "0.54 eV (32%)"}, "reaction_energy_with_the_by_product_in_the_gas_eV": {"r²SCAN+rVV10": -1.5, "rev-vdW-DF2": -1.22, "optB88-vdW": -1.37, "HSE06-D3(BJ)": -1.69, "ωB97M-V": -1.67, "spread": "0.47 eV (31%)"}, "desorption_barrier_of_the_by_product_eV": {"r²SCAN+rVV10": 0.32, "rev-vdW-DF2": 0.28, "optB88-vdW": 0.32, "HSE06-D3(BJ)": 0.33, "ωB97M-V": 0.25, "spread": "0.08 eV (25%)"}, "vibrations": "calculated and estimated", "log10_prefactor_per_second_at_250_C": 12.9, "notes_on_the_results": {"doubts": ["A neighbouring proton served, and at the path's end its group hasn't got the reacting group's own in return."]}}, "log10_rate_of_the_fastest_reaction_per_site_per_second": {"r²SCAN+rVV10": [1.6, 3.6, 4.1], "rev-vdW-DF2": [3.2, 4.1, 4.1], "optB88-vdW": [2.8, 4.1, 4.1], "HSE06-D3(BJ)": [1.7, 3.7, 4.1], "ωB97M-V": [0.2, 2.6, 3.9], "spread": [3.0, 1.5, 0.2]}, "other_reactions": [{"equation": "ZrCl₄ → ZrCl₃* + Cl*", "r²SCAN+rVV10": {"top_eV": -1.81, "reaction_energy_eV": -2.29}, "notes_on_the_results": {"doubts": ["At 250 °C its product mostly falls back."]}}], "notes_on_the_results": {"doubts": ["One of the face's protons moved to, or well towards, another atom under the bound molecule. The binding includes that, and no barrier to it was searched for."]}}}, "inhibitor_on_the_clean_surfaces": {"TiN(100)": {"cell": "1.16 nm², 104 atoms before the gas, 3×3 k-points and 510 eV", "whole_molecule": {"held_by": "1 bond between its N and the face's Ti", "shortest_distances_Å": {"its N to the face's Ti": 2.53}, "its_most_stretched_bond": "Si–N, by 3%", "bader_charge_of_the_bound_molecule_e": -0.07, "binding_energy_eV": {"r²SCAN+rVV10": -1.21, "rev-vdW-DF2": -0.98, "optB88-vdW": -1.16, "spread": "0.23 eV (19%)"}, "vibrations": "calculated", "desorption": {"log10_prefactor_per_second_at_250_C": 19.3, "log10_rate_constant_per_second": {"r²SCAN+rVV10": [6.1, 8.7, 10.4], "rev-vdW-DF2": [8.9, 10.9, 12.2], "optB88-vdW": [6.8, 9.2, 10.8], "spread": [2.8, 2.2, 1.8]}}}, "fastest_reaction_by_r²SCAN+rVV10_at_250_C": {"equation": "SiMe₃(NMe₂) → C₅H₁₄NSi* + H*, by C–H scission, on the face's metal atoms", "doubts": ["Some of these results are doubtful; see the notes after them."], "sort": "scission of one of its C–H bonds on the face's metal atoms", "lengths_at_its_top_Å": {"C–H, parting": 1.67}, "bader_charge_of_the_gas's_atoms_at_its_end_e": -1.1, "barrier_eV": {"r²SCAN+rVV10": 1.55, "rev-vdW-DF2": 1.55, "optB88-vdW": 1.56, "spread": "0.01 eV (1%)"}, "top_eV": {"r²SCAN+rVV10": 0.33, "rev-vdW-DF2": 0.57, "optB88-vdW": 0.41, "spread": "0.24 eV (73%)"}, "vibrations": "calculated", "log10_prefactor_per_second_at_250_C": 12.3, "notes_on_the_results": {"doubts": ["By r²SCAN+rVV10 at 250 °C its H could return within a second, so its rate holds only if that H is carried off."]}}, "log10_rate_of_the_fastest_reaction_per_site_per_second": {"r²SCAN+rVV10": [-4.5, -4.0], "rev-vdW-DF2": [-7.8, -6.7, -5.9], "optB88-vdW": [-5.9, -4.6]}, "other_reactions": [{"equation": "SiMe₃(NMe₂) → C₅H₁₄NSi* + H*, by C–H scission, with the H going to the face's N", "r²SCAN+rVV10": {"top_eV": -0.11}, "notes_on_the_results": {"doubts": ["At 250 °C its product mostly falls back."]}}, {"equation": "SiMe₃(NMe₂) → SiMe₃* + NMe₂*", "r²SCAN+rVV10": {"top_eV": 0.04}, "notes_on_the_results": {"doubts": ["At 250 °C its product mostly falls back."]}}]}, "HfO₂": {"cell": "1.19 nm², 105 atoms before the gas, 1×1 k-points and 540 eV", "whole_molecule": {"held_by": "1 bond between its N and the face's Hf", "shortest_distances_Å": {"its N to the face's Hf": 2.73}, "its_most_stretched_bond": "Si–N, by 4%", "bader_charge_of_the_bound_molecule_e": 0.02, "binding_energy_eV": {"r²SCAN+rVV10": -1.17, "rev-vdW-DF2": -0.89, "optB88-vdW": -1.18, "HSE06-D3(BJ)": -1.27, "ωB97M-V": -1.31, "spread": "0.42 eV (36%)"}, "vibrations": "calculated", "desorption": {"log10_prefactor_per_second_at_250_C": 19.3, "log10_rate_constant_per_second": {"r²SCAN+rVV10": [6.9, 9.3, 10.9], "rev-vdW-DF2": [10.4, 12.1, "at once"], "optB88-vdW": [6.9, 9.3, 10.9], "HSE06-D3(BJ)": [5.8, 8.4, 10.1], "ωB97M-V": [5.3, 8.0, 9.8], "spread": [5.1, 4.1, null]}}}, "fastest_reaction_by_r²SCAN+rVV10_at_250_C": {"equation": "O–H* + SiMe₃(NMe₂) → O–SiMe₃* + HNMe₂", "sort": "exchange of its NMe₂ with the face's O–H", "lengths_at_its_top_Å": {"O–H, parting": 1.67, "H–N, forming": 1.04, "Si–O, forming": 1.85}, "barrier_eV": {"r²SCAN+rVV10": 0.76, "rev-vdW-DF2": 0.59, "optB88-vdW": 0.73, "HSE06-D3(BJ)": 0.84, "ωB97M-V": 0.98, "spread": "0.39 eV (51%)"}, "top_eV": {"r²SCAN+rVV10": -0.41, "rev-vdW-DF2": -0.29, "optB88-vdW": -0.45, "HSE06-D3(BJ)": -0.43, "ωB97M-V": -0.33, "spread": "0.16 eV (39%)"}, "reaction_energy_with_the_by_product_in_the_gas_eV": {"r²SCAN+rVV10": -0.96, "rev-vdW-DF2": -0.85, "optB88-vdW": -0.94, "HSE06-D3(BJ)": -1.02, "ωB97M-V": -0.95, "spread": "0.17 eV (18%)"}, "desorption_barrier_of_the_by_product_eV": {"r²SCAN+rVV10": 0.95, "rev-vdW-DF2": 0.84, "optB88-vdW": 1.01, "HSE06-D3(BJ)": 0.97, "ωB97M-V": 0.93, "spread": "0.17 eV (18%)"}, "vibrations": "calculated", "log10_prefactor_per_second_at_250_C": 11.8}, "log10_rate_of_the_fastest_reaction_per_site_per_second": {"r²SCAN+rVV10": [1.0, 0.4, -0.1], "rev-vdW-DF2": [-0.4, -0.8, -1.0], "optB88-vdW": [1.5, 0.7, 0.2], "HSE06-D3(BJ)": [1.0, 0.5, 0.0], "ωB97M-V": [-0.3, -0.4, -0.8], "spread": [1.9, 1.5, 1.2]}, "other_reactions": [{"equation": "SiMe₃(NMe₂) → SiMe₃* + NMe₂*, with further changes of bonds", "doubts": ["Some of these results are doubtful; see the notes after them."], "r²SCAN+rVV10": {"top_eV": 0.26}, "notes_on_the_results": {"doubts": ["Bonds other than its own changed too, and the energies include that.", "Its reaction energy is that of a lower form of the product, to which no way was calculated."]}}]}}, "inhibitor_layers": {"TiN(100)": {"form": "a layer of SiC₅H₁₄N from SiMe₃(NMe₂), held by C–Ti and N–Ti bonds (SiMe₃(NMe₂) → SiC₅H₁₄N* + ½ H₂)", "doubts": ["Some of these results are doubtful; see the notes after them."], "molecules_in_the_cell": 4, "molecules_per_nm2": 2.2, "height_Å": 5.5, "bonds_to_the_face": {"C–Ti": {"for_each_molecule": 1.0, "mean_Å": 2.22}, "N–Ti": {"for_each_molecule": 1.0, "mean_Å": 2.41}}, "share_of_the_face_hidden_from_above": 0.92, "widest_opening_from_above_Å": 1.5, "widest_opening_with_one_missing_Å": 5.3, "energy_of_adding_the_first_eV": {"r²SCAN+rVV10": -0.99, "rev-vdW-DF2": -0.67, "optB88-vdW": -0.88, "spread": "0.32 eV (32%)"}, "notes_on_the_results": {"doubts": ["By r²SCAN+rVV10 this form wouldn't be taken up in 100 s at 100 Pa and then stay for a second, between 100 and 300 °C, so the layer may not form.", "The program warned of the cell with 1 molecule (density in vacuum).", "The program warned of the cell with 2 molecules (density in vacuum).", "The program warned of the cell with 3 molecules (density in vacuum).", "The program warned of the cell with 4 molecules (density in vacuum).", "The program warned of the cell with 5 molecules (density in vacuum).", "The program warned of the layer with a hole (density in vacuum)."]}}, "HfO₂": {"height_Å": 3.5, "bonds_to_the_face": {"Si–O": {"for_each_molecule": 1.0, "mean_Å": 1.66}}, "share_of_the_face_hidden_from_above": 0.76, "widest_opening_from_above_Å": 3.5, "widest_opening_with_one_missing_Å": 5.1, "face's_protons_left_in_the_cell": {"O–H": 5}, "energy_of_adding_the_first_eV": {"r²SCAN+rVV10": -1.02, "rev-vdW-DF2": -0.89, "optB88-vdW": -1.01, "HSE06-D3(BJ)": -1.08, "ωB97M-V": -1.03, "spread": "0.19 eV (19%)"}, "loss_by_heat": {"equation": "C₃H₉OSi* + H* → C₃H₁₀OSi", "top_eV": {"r²SCAN+rVV10": 0.8, "rev-vdW-DF2": 0.73, "optB88-vdW": 0.74, "HSE06-D3(BJ)": 0.8, "ωB97M-V": 0.88, "spread": "0.15 eV (19%)"}, "note": "In r²SCAN+rVV10 its top is crossed far faster than this, and the rate is set by the escape of what leaves.", "reaction_energy_with_the_by_product_adsorbed_eV": {"r²SCAN+rVV10": 0.79, "rev-vdW-DF2": 0.72, "optB88-vdW": 0.72, "HSE06-D3(BJ)": 0.78, "ωB97M-V": 0.82, "spread": "0.10 eV (13%)"}, "reaction_energy_with_the_by_product_in_the_gas_eV": {"r²SCAN+rVV10": 2.28, "rev-vdW-DF2": 2.02, "optB88-vdW": 2.25, "HSE06-D3(BJ)": 2.31, "ωB97M-V": 2.36, "spread": "0.34 eV (15%)"}, "vibrations": "calculated", "log10_rate_per_molecule_per_second": {"r²SCAN+rVV10": [-7.8, -2.8, 0.5], "rev-vdW-DF2": [-4.7, -0.3, 2.6], "optB88-vdW": [-7.4, 0.8], "HSE06-D3(BJ)": [-8.2, -3.1, 0.3], "ωB97M-V": [-8.7, -3.6, -0.1]}}, "loss_by_H₂O": {"equation": "C₃H₉OSi* + H₂O → C₃H₁₀OSi + OH*", "top_eV": {"r²SCAN+rVV10": 0.07, "rev-vdW-DF2": 0.14, "optB88-vdW": 0.12, "HSE06-D3(BJ)": 0.21, "ωB97M-V": 0.15, "spread": "0.14 eV"}, "reaction_energy_with_the_by_product_in_the_gas_eV": {"r²SCAN+rVV10": 0.47, "rev-vdW-DF2": 0.45, "optB88-vdW": 0.6, "HSE06-D3(BJ)": 0.62, "ωB97M-V": 0.55, "spread": "0.17 eV (36%)"}, "vibrations": "calculated", "log10_rate_per_molecule_per_second": {"r²SCAN+rVV10": [0.6, 1.0, 1.1], "rev-vdW-DF2": [0.1, 0.3, 0.5], "optB88-vdW": [0.1, 0.5, 0.7], "HSE06-D3(BJ)": [-0.7, -0.3, 0.0], "ωB97M-V": [-0.4, 0.3, 0.5], "spread": [1.3, 1.3, 1.1]}}}}, "precursor_on_a_full_layer": {"TiN(100)": "It wasn't calculated, since this layer isn't shown to stay at any of these temperatures, by any of the methods.", "HfO₂": {"note": "These take the layer as given, though r²SCAN+rVV10 doesn't show it to stay at 350 °C.", "cell": "1.19 nm², with 141 atoms in the slab and its layer, 1×1 k-points and a cutoff of 540 eV", "not_searched": ["The clean face's reaction ZrCl₄ → ZrCl₃* + Cl* wasn't searched here."], "whole_molecule": {"held_by": "bonding of its Zr to the face's O, bonding of its Cl to the face's Hf and hydrogen bonding of its Cl to the face's H", "shortest_distances_Å": {"its Cl to the face's Hf": 2.88, "its Zr to the face's O": 2.16}, "height_of_its_Zr_above_the_undisturbed_layer's_highest_heavy_atom_Å": -3.2, "bader_charge_of_the_bound_molecule_e": -0.12, "binding_energy_eV": {"r²SCAN+rVV10": -1.22, "rev-vdW-DF2": -0.78, "optB88-vdW": -1.12, "HSE06-D3(BJ)": -1.48, "ωB97M-V": -1.55, "spread": "0.77 eV (63%)"}, "vibrations": "estimated", "desorption": {"log10_prefactor_per_second_at_250_C": 19.0, "log10_rate_constant_per_second": {"r²SCAN+rVV10": [4.6, 7.3, 9.2], "rev-vdW-DF2": [9.8, 11.6, 12.8], "optB88-vdW": [5.8, 8.3, 10.0], "HSE06-D3(BJ)": [1.5, 4.9, 7.1], "ωB97M-V": [0.7, 4.2, 6.6], "spread": [9.1, 7.4, 6.2]}}}, "fastest_reaction_by_r²SCAN+rVV10_at_250_C": {"equation": "O–H* + ZrCl₄ → O–ZrCl₃* + HCl", "sort": "exchange of its Cl with the face's O–H", "lengths_at_its_top_Å": {"O–H, parting": 1.57, "H–Cl, forming": 1.37, "Zr–O, forming": 2.11}, "barrier_eV": {"r²SCAN+rVV10": 0.92, "rev-vdW-DF2": 0.81, "optB88-vdW": 0.82, "HSE06-D3(BJ)": 0.96, "ωB97M-V": 1.02, "spread": "0.21 eV (23%)"}, "top_eV": {"r²SCAN+rVV10": -0.31, "rev-vdW-DF2": 0.03, "optB88-vdW": -0.3, "HSE06-D3(BJ)": -0.52, "ωB97M-V": -0.53, "spread": "0.56 eV (181%)"}, "reaction_energy_with_the_by_product_in_the_gas_eV": {"r²SCAN+rVV10": -0.32, "rev-vdW-DF2": -0.07, "optB88-vdW": -0.33, "HSE06-D3(BJ)": -0.6, "ωB97M-V": -0.6, "spread": "0.53 eV (166%)"}, "desorption_barrier_of_the_by_product_eV": {"r²SCAN+rVV10": 0.25, "rev-vdW-DF2": 0.16, "optB88-vdW": 0.24, "HSE06-D3(BJ)": 0.22, "ωB97M-V": 0.24, "spread": "0.09 eV (36%)"}, "vibrations": "calculated and estimated", "log10_prefactor_per_second_at_250_C": 13.1}, "log10_rate_of_the_fastest_reaction_per_site_per_second": {"r²SCAN+rVV10": [1.8, 1.2, 0.7], "rev-vdW-DF2": [-2.1, -2.1, -2.0], "optB88-vdW": [1.8, 1.1, 0.6], "HSE06-D3(BJ)": [1.8, 3.1, 2.4], "ωB97M-V": [1.1, 3.0, 2.5], "spread": [3.9, 5.2, 4.5]}, "other_reactions": [{"equation": "O–[C₃H₉Si]* + ZrCl₄ → O–ZrCl₃* + [C₃H₉Si]Cl, where the inhibitor's group is in square brackets", "r²SCAN+rVV10": {"top_eV": -0.01, "reaction_energy_with_the_by_product_in_the_gas_eV": -0.98}}]}}, "precursor_on_a_layer_with_one_molecule_missing": {"TiN(100)": "It wasn't calculated, since this layer isn't shown to stay at any of these temperatures, by any of the methods.", "HfO₂": {"note": "These take the layer as given, though r²SCAN+rVV10 doesn't show it to stay at 350 °C.", "cell": "1.19 nm², with 129 atoms in the slab and its layer, 1×1 k-points and a cutoff of 540 eV", "not_searched": ["The clean face's reaction ZrCl₄ → ZrCl₃* + Cl* wasn't searched here."], "whole_molecule": {"held_by": "bonding of its Zr to the face's O, bonding of its Cl to the face's Hf and hydrogen bonding of its Cl to the face's H", "shortest_distances_Å": {"its Cl to the face's Hf": 2.64, "its Zr to the face's O": 2.17}, "height_of_its_Zr_above_the_undisturbed_layer's_highest_heavy_atom_Å": -2.5, "bader_charge_of_the_bound_molecule_e": -0.13, "binding_energy_eV": {"r²SCAN+rVV10": -2.24, "rev-vdW-DF2": -1.8, "optB88-vdW": -2.1, "HSE06-D3(BJ)": -2.46, "ωB97M-V": -2.44, "spread": "0.66 eV (29%)"}, "vibrations": "estimated", "desorption": {"log10_prefactor_per_second_at_250_C": 19.1, "log10_rate_constant_per_second": {"r²SCAN+rVV10": [-7.5, -2.4, 1.0], "rev-vdW-DF2": [-2.3, 1.8, 4.6], "optB88-vdW": [-5.9, -1.1, 2.1], "HSE06-D3(BJ)": [-10.2, -4.6, -0.8], "ωB97M-V": [-9.9, -4.4, -0.6], "spread": [7.9, 6.4, 5.4]}}}, "fastest_reaction_by_r²SCAN+rVV10_at_250_C": {"equation": "O–H* + ZrCl₄ → O–ZrCl₃* + HCl", "doubts": ["Some of these results are doubtful; see the notes after them."], "sort": "exchange of its Cl with the face's O–H", "lengths_at_its_top_Å": {"O–H, parting": 1.08, "H–Cl, forming": 1.7, "Zr–O, forming": 2.06}, "barrier_eV": {"r²SCAN+rVV10": 0.88, "rev-vdW-DF2": 0.73, "optB88-vdW": 0.79, "HSE06-D3(BJ)": 0.82, "ωB97M-V": 1.05, "spread": "0.32 eV (36%)"}, "top_eV": {"r²SCAN+rVV10": -1.36, "rev-vdW-DF2": -1.07, "optB88-vdW": -1.31, "HSE06-D3(BJ)": -1.65, "ωB97M-V": -1.39, "spread": "0.58 eV (43%)"}, "reaction_energy_with_the_by_product_in_the_gas_eV": {"r²SCAN+rVV10": -1.36, "rev-vdW-DF2": -1.13, "optB88-vdW": -1.37, "HSE06-D3(BJ)": -1.64, "ωB97M-V": -1.56, "spread": "0.51 eV (38%)"}, "desorption_barrier_of_the_by_product_eV": {"r²SCAN+rVV10": 0.32, "rev-vdW-DF2": 0.26, "optB88-vdW": 0.32, "HSE06-D3(BJ)": 0.31, "ωB97M-V": 0.26, "spread": "0.06 eV (19%)"}, "vibrations": "from the clean face and estimated", "log10_prefactor_per_second_at_250_C": 13.1, "notes_on_the_results": {"doubts": ["Other bonds changed too, or an inhibitor was pushed up, and the energies include that."]}}, "log10_rate_of_the_fastest_reaction_per_site_per_second": {"r²SCAN+rVV10": [2.7, 4.1, 4.1], "rev-vdW-DF2": [4.1, 4.2, 4.1], "optB88-vdW": [3.7, 4.2, 4.1], "HSE06-D3(BJ)": [3.4, 4.1, 4.1], "ωB97M-V": [0.7, 3.0, 4.0], "spread": [3.4, 1.2, 0.1]}, "other_reactions": [{"equation": "O–[C₃H₉Si]* + ZrCl₄ → O–ZrCl₃* + [C₃H₉Si]Cl, where the inhibitor's group is in square brackets", "doubts": ["Some of these results are doubtful; see the notes after them."], "r²SCAN+rVV10": {"top_eV": 0.03, "reaction_energy_with_the_by_product_in_the_gas_eV": -0.53}, "notes_on_the_results": {"doubts": ["Other bonds changed too, or an inhibitor was pushed up, and the energies include that."]}}]}}, "comparison": {"about": "These are calculated steps on ideal slabs, and no forecast of whether or where a film grows, even where the methods agree. A rule that we built on such steps called 22 of 50 published cases of selective deposition rightly (44%), where always saying “no selectivity” gets 25. What follows comes from the same states as the rates above. The precursor's uptake is how often an empty site gains it for at least a second. Where the bound molecule stays that long, every collision is assumed to count, less any that a calculated saddle before that state turns back. Otherwise it's the collisions times the chance of its likeliest reaction that leaves its central atom there. It has a range where a product can fall back or carry that atom off, or where the whole molecule, if it ignored its neighbours, would fill most sites but leaves within a second, as the further step that uses that state up takes a second or no time. Where r²SCAN+rVV10 has a by-product leave within that second, its calculated exit is the further step, and gives no range. By our own criterion the inhibitor stays where a lone molecule takes the layer's form within 100 s at 100 Pa, and then can't return to the gas within a second. A form that loses an H to a metal, or an acidic one to a bare metallic nitride's N or a metal's adsorbed O (whose hop to the metal is assumed), stays instead unless it's over 0.2 eV uphill in free energy, with that H adsorbed or gone as H₂ at 0.1 Pa, and always where we lack the H's energy. The layer is then taken to be complete, unless heat removes one of its molecules, or takes one over the top of a scission on a metal (other than a β hydrogen's), within a second, which may only thin it, and the precursor then has no rate. Nor has it where a form that wouldn't last crosses such a top, or loses one of two fragments other than H, sooner than it returns to the gas. Otherwise, where no form stays the surface is taken to be clean, though a few molecules may still break there, and where only another form does, whose layer wasn't calculated, the precursor has no rate. A layer is full by our own cut-off on what a further molecule gains, and a missing molecule's site is as it was before the inhibitor came. Further bonds, cross-links and reactions of a molecule's leftover ligands are left out, and only a few sorts of loss were searched. A form that has given off a by-product is assumed not to return, though on a hydroxylated oxide it might, by taking a neighbouring OH's proton.", "the_inhibitor's_fate": {"TiN(100)": {"r²SCAN+rVV10": ["reacts too slowly to stay", "reacts too slowly to stay", "reacts too slowly to stay"], "rev-vdW-DF2": ["reacts too slowly to stay", "reacts too slowly to stay", "reacts too slowly to stay"], "optB88-vdW": ["reacts too slowly to stay", "reacts too slowly to stay", "reacts too slowly to stay"]}, "HfO₂": {"r²SCAN+rVV10": ["stays", "stays", "thins or decomposes"], "rev-vdW-DF2": ["stays", "stays", "thins or decomposes"], "optB88-vdW": ["stays", "stays", "thins or decomposes"], "HSE06-D3(BJ)": ["stays", "stays", "thins or decomposes"], "ωB97M-V": ["stays", "stays", "stays"]}}, "log10_of_the_precursor's_uptake_on_TiN(100)_over_that_on_HfO₂": {"without the inhibitor": {"r²SCAN+rVV10": [0.0, 0.0, 0.0], "rev-vdW-DF2": [0.0, 0.0, 0.0], "optB88-vdW": [0.0, 0.0, 0.0], "spread": [0.0, 0.0, 0.0]}}, "at_250_C": {"the inhibitor": "By r²SCAN+rVV10, on TiN(100) the inhibitor reacts too slowly to stay, and on HfO₂ it stays. On TiN(100) the inhibitor would react in about 10^4.5 s, so a longer dose or a slightly lower barrier would leave some of it. On HfO₂ heat removes a better-held molecule of the layer in about 10^3 s (C₃H₉OSi* + H* → C₃H₁₀OSi, +2.3 eV). What that leaves can differ from the calculated gap. On HfO₂ H₂O removes a better-held molecule of the layer in about 10^-1 s (C₃H₉OSi* + H₂O → C₃H₁₀OSi + OH*, +0.5 eV). What that leaves can differ from the calculated gap. On HfO₂ one more molecule would still lower the free energy, by about 0.8 eV, so a real layer is probably denser, and may block better.", "without the inhibitor": "By r²SCAN+rVV10, on TiN(100) the precursor binds by 3.9 eV and stays, and is assumed to be taken up at every collision, which is an upper limit, as any barrier on its way in is left out. On HfO₂ the precursor binds by 2.7 eV and stays, and is assumed to be taken up at every collision, which is an upper limit, as any barrier on its way in is left out. Its calculated uptake is within tenfold on the two by all 3 methods. It's over 1 s⁻¹ on both by all 3 methods."}}, "run_times": {"about": "Measured hours of all the calculations that this pair draws on, most of which other records share. A card is a GPU.", "programs": ["dft", "dft", "PET-MAD-S 1.6.0", "simple-dftd3 1.7"], "r²SCAN+rVV10": {"core_hours": 812.04}, "rev-vdW-DF2": {"core_hours": 81.35}, "optB88-vdW": {"core_hours": 78.27}, "HSE06-D3(BJ)": {"core_hours": 121.95, "card_hours": 0.21}, "ωB97M-V": {"core_hours": 414.47, "card_hours": 0.46}, "searches, and other runs": {"core_hours": 467.96, "card_hours": 0.24}}}